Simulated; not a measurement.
{"formula": "Cs2TcICl5", "space_group": "I4mm", "property": "effective masses", "method": {"name": "r²SCAN+rVV10 without spin–orbit coupling or phonons, as the bare bands' conductivity masses, averaged over each edge's carriers at 300 K", "program": "The DFT code and BoltzTraP2 26.3.1"}, "notes": ["A carrier's mass is the harmonic mean over directions.", "The distance to the next band is the least at one k-point, among the states within 0.1 eV of the edge.", "Spin–orbit coupling on its heavy atoms can change the masses markedly.", "Spin–orbit coupling splits a degenerate valence top, and can make the holes' density-of-states mass lighter.", "The moments are held in their order, which a real crystal may have lost at 300 K. Another order, even of nearly the same energy, can halve or double a heavy mass.", "Values are capped at 50 mₑ. A heavier mass is only rough, and the interpolation's noise can make it far too light.", "The remaining notes are on the crystal's structure and ground state.", "Without a U, the gap in r²SCAN+rVV10 of a compound with moments on an open d shell can be several times too narrow.", "With spin–orbit coupling a gap in r²SCAN+rVV10 is usually too narrow, so it needn't be nearer the real one than the gap without.", "r²SCAN+rVV10 can choose the wrong magnetic order, or give one to a crystal that really has none."], "caution": "Some of these results are doubtful; see the notes after them.", "values": {"electron_mass_mₑ": 10, "electron_masses_by_direction_mₑ": {"in the ab plane": 7.1, "along c": "over 50"}, "electron_density_of_states_mass_mₑ": 8.9, "effective_density_of_conduction_states_at_300_K_per_cm3": 6.6e+20, "distance_to_the_next_conduction_band_of_its_spin_eV": 0.0, "hole_mass_mₑ": 2.3, "hole_masses_by_direction_mₑ": {"in the ab plane": 1.7, "along c": 6.3}, "hole_density_of_states_mass_mₑ": 3.4, "effective_density_of_valence_states_at_300_K_per_cm3": 1.6e+20, "distance_to_the_next_valence_band_of_its_spin_eV": 0.0}, "structure": {"cell": {"a": 7.563, "c": 9.93}, "sites": [["Cs", "4b", 0, 0.5, 0], ["Tc", "2a", 0, 0, 0.2494], ["I", "2a", 0, 0, 0.9758], ["Cl", "2a", 0, 0, 0.4894], ["Cl", "8c", 0.2216, 0.2216, 0.2481]], "relaxed_in": "r²SCAN+rVV10", "starting_structure": "a calculated one from the Alexandria database"}, "ground_state": {"method": "r²SCAN+rVV10", "program": "dft", "energy_above_hull_meV_per_atom": 18, "magnetic_order": "antiferromagnetic"}, "notes_on_the_results": {"notes": ["Electrons: 7.12 mₑ in the ab plane and 56 along c, with a harmonic mean of 10.0. Their density-of-states mass, with all bands and valleys, is 8.85 mₑ. At the edge's own wavevector, the next band of its spin lies 0.13 eV higher. Among the states within 0.1 eV of the edge, that vertical distance falls to zero.", "Two bands of one spin meet at the valence top, to within 5 meV.", "The magnetic cell is twice as large as the crystal's primitive cell. That folds the bands, so the next band can be the same one, brought from another wavevector."], "on_the_method": {"known_error": "We have no test on magnets or on bands as narrow as its electrons', whose masses depend strongly on the functional, and whose real carriers often hop as small polarons."}}, "run_times": {"this_property": ["r²SCAN+rVV10 single point with band energies, 5 runs (18 atoms, 64 k-points, spin-polarised): from 25 s (bands at 18 k-points) to 2.5 min (bands at 320 k-points) on 16 vCPUs (Intel Xeon), summing to 8.6 min.", "BoltzTraP2, band interpolation and Boltzmann transport (18 atoms, 16 bands, 210 irreducible k-points): 6 s on 4 vCPUs (AMD EPYC).", "Together these used 2.3 vCPU-hours."]}}